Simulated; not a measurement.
{"formula": "RbAuH2", "space_group": "I4/mcm", "property": "Bader charges", "method": {"name": "r²SCAN, with Bader's analysis of the density", "program": "our DFT code", "known_error": "In our tests on over 100 crystals, our DFT code's and VASP's mean charges of an element differed by 0.01 e in the median, and by about 0.3 e at most, in perchlorates, where our DFT code's match a calculation with all the electrons."}, "notes": ["A Bader charge is not an oxidation state: in a salt it's usually smaller, and in an alloy it also counts how the atoms share the space.", "Our own script averages the atoms' charges, and gives any maximum of the density on a bond between two like atoms of a non-metal or metalloid to those atoms.", "The values leave out spin–orbit coupling.", "The remaining notes are on the crystal's structure and ground state.", "The gap in r²SCAN is typically 20 to 30% too narrow, by our tests."], "caution": "The crystal's structure or ground state is in some doubt; see the notes after the results.", "values": {"mean_charges_e": {"Rb": 0.83, "Au": -0.23, "H": -0.3}, "mean_basin_volumes_Å3": {"Rb": 27.0, "Au": 33.2, "H": 9.0}}, "structure": {"cell": {"a": 6.388, "c": 7.652}, "sites": [["Rb", "4a", 0, 0, 0.25], ["Au", "4d", 0, 0.5, 0], ["H", "8h", 0.1824, 0.6824, 0]], "relaxed_in": "r²SCAN", "starting_structure": "a calculated one, made by putting other elements into a structure from the Materials Project or the Crystallography Open Database and relaxing it with the learned potential PET-OMat"}, "ground_state": {"method": "r²SCAN", "program": "our DFT code", "energy_above_hull_meV_per_atom": 0, "magnetic_order": "none"}, "notes_on_the_results": {"notes": ["The remaining notes are on the crystal's structure and ground state.", "Learned potentials relaxed some other structures of this formula and put them higher, and DFT didn't calculate them, so one may still be lower."]}, "run_times": {"this_property": ["Our DFT code, r²SCAN single point with Bader charges (8 atoms, 256 k-points): 12 s on 4 vCPUs (Intel Xeon)."]}}